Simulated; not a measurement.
{"formula": "Y6Si2AsS3", "space_group": "C2/m", "property": "electric field gradients and quadrupole couplings", "method": {"name": "r²SCAN", "program": "dft", "known_error": "In our tests on 74 crystals, 83 quadrupole couplings of various elements lay typically 10% from the measured ones, and within 25% four times in five, though small ones can be far off."}, "notes": ["The gradients are for atoms at rest. Vzz is the tensor's principal value of largest size. A coupling is the size of eQVzz/h, for the isotope's tabulated quadrupole moment Q (Stone, IAEA, INDC(NDS)-0833, 2021). A site's number counts its element's sites in the structure's order."], "caution": "Some of these results are doubtful; see the notes after them.", "structure": {"cell": {"a": 17.61, "b": 4.037, "c": 8.076, "beta": 103.03}, "sites": [["Y", "4i", 0.167, 0, 0.0885], ["Y", "4i", 0.1678, 0, 0.5814], ["Y", "4i", 0.497, 0, 0.7491], ["Si", "4i", 0.3335, 0, 0.6669], ["As", "2a", 0, 0, 0], ["S", "2c", 0, 0, 0.5], ["S", "4i", 0.3349, 0, 0.1656]], "relaxed_in": "r²SCAN", "starting_structure": "a calculated one from the Alexandria database"}, "values": {"sites": {"Y1": {"Vzz_1e21_V_per_m2": 2.39, "asymmetry": 0.47}, "Y2": {"Vzz_1e21_V_per_m2": 1.2, "asymmetry": 0.02}, "Y3": {"Vzz_1e21_V_per_m2": -2.14, "asymmetry": 0.25}, "Si": {"Vzz_1e21_V_per_m2": -0.13, "asymmetry": 0.83}, "As": {"Vzz_1e21_V_per_m2": 1.89, "asymmetry": 0.26, "Vzz_axis": "at 54° to its shortest bond (to Y)", "isotope": "75As", "quadrupole_coupling_size_MHz": 14.2, "highest_NQR_line_MHz": 7.17}, "S1": {"Vzz_1e21_V_per_m2": -1.49, "asymmetry": 0.08, "isotope": "33S", "quadrupole_coupling_size_MHz": 2.51, "highest_NQR_line_MHz": 1.26}, "S2": {"Vzz_1e21_V_per_m2": -1.56, "asymmetry": 0.07, "isotope": "33S", "quadrupole_coupling_size_MHz": 2.61, "highest_NQR_line_MHz": 1.31}}}, "ground_state": {"method": "r²SCAN", "program": "dft", "energy_above_hull_meV_per_atom": 24, "magnetic_order": "none"}, "notes_on_the_results": {"notes": ["By Löwdin's projections, As's p orbital along the axis of Vzz holds 1.36 electrons, and the two across it 1.35 each on average. These counts move charge from anions to cations, so they compare only between sites with like neighbours, and to about 0.03 electron. In our tests an imbalance of under 0.2 electron followed the gradient poorly.", "At Y1, Y2, Y3, Si, S1 and S2, a coarser mesh of k-points may change the gradient by up to a quarter, or by 0.04 × 10²¹ V/m² where it is small.", "Where the asymmetry is near 1, Vzz's sign and axis say little."]}, "run_times": {"this_property": ["r²SCAN single point with electric field gradients, 2 runs (12 atoms): 10 s (288 k-points) and 19 s (756 k-points) on 16 vCPUs (AMD EPYC).", "r²SCAN single point (12 atoms, 288 k-points): 16 s on 16 vCPUs (AMD EPYC).", "Together these used 12 vCPU-minutes."]}}